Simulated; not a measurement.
{"formula": "GaP", "space_group": "F-43m", "property": "the optical frequencies, with the atoms that move in each", "method": {"name": "lattice dynamics at Γ, starting from the crystal as relaxed in vdW-DF3-opt2", "program": "VASP 6.6.1", "run_in": "vdW-DF3-opt2", "as_run": ["VASP calculated the vibrations at Γ from displacements in vdW-DF3-opt2, for the relaxed crystal."], "in_general": "The harmonic frequencies at the zone centre of the primitive cell are calculated in the ground state's own method and magnetic order, for a metal or an insulator. They leave out the longitudinal shift, anharmonicity and the rest of the zone, so they can't show that a crystal is stable. Against 15 or more crystals' measurements, r²SCAN's and HSE06's highest frequency was typically 2 or 3% off, more if soft. Our DFT code gives the force constants, or VASP the forces on displaced atoms, from which our own scripts take them. The scripts impose the crystal's symmetry and the acoustic sum rule, and find the modes."}, "notes": ["VASP calculated the vibrations at Γ from displacements in vdW-DF3-opt2, for the relaxed crystal."], "structure": {"cell": {"a": 5.476}, "sites": [["Ga", "4a", 0, 0, 0], ["P", "4c", 0.25, 0.25, 0.25]], "relaxed_in": "vdW-DF3-opt2", "starting_structure": "a measured one from the Crystallography Open Database"}, "values": {"lowest_optical_vibration_at_Γ_in_cm⁻¹": 350, "highest_vibration_at_Γ_without_the_longitudinal_shift_in_cm⁻¹": 350}, "notes_on_the_results": {"notes": ["Optical vibrations at Γ in cm⁻¹: 350 (×3). Its kinetic energy is 69% P and 31% Ga. In a polar crystal these are the transverse frequencies.", "Each element's frequency in cm⁻¹, if one of its atoms moved in every primitive cell, all in step, with the other atoms held, as a root mean square over sites and directions: Ga 194 and P 291. That leaves out the forces between an atom and its own copies, the nearest 3.9 Å away, so an atom that moved alone could be far faster. The root mean square of all the frequencies at Γ, with the three acoustic ones as zero, is 248 cm⁻¹."]}, "run_times": {"this_calculation": ["VASP, vdW-DF3-opt2 forces in one displaced cell for Γ phonons, 2 runs (2 atoms, 7×7×7 k-mesh): 17 to 23 s each on 16 vCPUs (Intel Xeon)."]}}